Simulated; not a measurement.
{"formula": "Li3CeBi2", "space_group": "P-3m1", "property": "orbital make-up of the electronic states", "method": {"name": "r²SCAN, with Löwdin's projections of the states", "program": "our DFT code", "known_error": "In our tests on 61 crystals, our DFT code and VASP agreed within 0.05 eV on a centre and 1 point on a share nine times in ten, but another choice of orbitals often changes a share by 10 to 60% of itself, and typically moves a centre by 0.1 eV, or by 0.3 for an early metal's d and 0.7 for a metal's p."}, "notes": ["Our DFT code projects the states on free atoms' orbitals, made orthogonal by Löwdin's method, and our own script averages over energy, so counts and shares are approximate.", "A shell's centre is the mean energy of the middle 80% of its filled states, over all its element's atoms, and its marks are the means around their 10% and 90% points. Its count includes its share of the bonds, so a formally empty shell has one too.", "Energies are from the valence-band top, and states are counted down to −12 eV, or −17 for Ce 5d, Bi 6s and Bi 6p. A shell may have gaps between its marks, so its centre is a mean and needn't be a level. Weight in a distant band can pull a mark far out, and the centre too.", "The shares of the highest filled and the lowest empty state are means over any states that are degenerate with them. Those within 0.3 eV can differ, since a flatter band nearby can outweigh that state.", "The rest of the states lies in shells that aren't named, such as most elements' outer s, or in no orbital, as between the atoms. Most metals' empty p shells aren't projected on, so their neighbours' counts and shares take in part of that weight.", "The d shell of Ce is wide enough to take in part of the neighbours' states, so its weight in the filled states can be too high.", "These states are calculated without spin–orbit coupling, which would split Bi 6p and Ce 4f, and could mix or swap the make-up of the band edges.", "The remaining notes are on the crystal's structure and ground state.", "r²SCAN leaves the 4f electron of trivalent Ce at the Fermi level, which can make an insulator a metal. A partly filled 4f shell has several states in r²SCAN, and a calculation can end in one that is up to 0.1 eV per atom above the lowest.", "The ground state's two gaps alone don't show whether spin–orbit coupling has inverted the bands.", "In our tests on intermetallic compounds and pnictides of trivalent Ce, HSE06 narrowed the gap in over a third, and widened it in most others. So the gap in r²SCAN can be too wide as well as too narrow.", "With spin–orbit coupling a gap in r²SCAN is usually too narrow, unless the bands are inverted, so it needn't be nearer the real one than the gap without.", "r²SCAN can choose the wrong magnetic order, or give one to a crystal that really has none."], "values": {"filled_shells": {"Ce 5d": {"electrons_per_atom": 1.9, "centre_eV": null, "lower_mark_eV": null, "upper_mark_eV": -0.9}, "Ce 4f": {"electrons_per_atom": 1.2, "centre_eV": -0.21, "lower_mark_eV": -0.9, "upper_mark_eV": -0.1}, "Bi 6s": {"electrons_per_atom": 1.7, "centre_eV": -10.38, "lower_mark_eV": -10.7, "upper_mark_eV": -9.7}, "Bi 6p": {"electrons_per_atom": 4.3, "centre_eV": -1.87, "lower_mark_eV": -3.1, "upper_mark_eV": -0.8}}, "shares_within_0.3_eV_of_the_valence_band_top_percent": {"Ce 4f": 88, "Bi 6p": 11, "Ce 5d": 1, "the rest": 1}, "shares_within_0.3_eV_of_the_conduction_band_bottom_percent": {"Ce 4f": 83, "Ce 5d": 12, "Bi 6p": 2, "the rest": 3}, "shares_of_the_highest_filled_state_percent": {"Bi 6p": 60, "Ce 4f": 36, "the rest": 4}, "shares_of_the_lowest_empty_state_percent": {"Ce 5d": 84, "Bi 6p": 4, "the rest": 13}}, "structure": {"cell": {"a": 4.716, "c": 7.541}, "sites": [["Li", "1a", 0, 0, 0], ["Li", "2d", "1/3", "2/3", 0.1429], ["Ce", "1b", 0, 0, 0.5], ["Bi", "2d", "1/3", "2/3", 0.754]], "relaxed_in": "r²SCAN", "starting_structure": "a measured one from the Crystallography Open Database"}, "ground_state": {"method": "r²SCAN", "program": "our DFT code", "energy_above_hull_meV_per_atom": 0, "magnetic_order": "antiferromagnetic"}, "notes_on_the_results": {"notes": ["Part of Ce 5d lies far down, among the s bands, which pull its lower mark down to −7.2 eV, and can pull its centre too, which comes out at −2.01 eV, so neither is given as a value."]}, "run_times": {"this_property": ["Our DFT code, r²SCAN single point with density of states (12 atoms, 96 k-points, 672-point k-mesh for the density of states, spin-polarised): 39 s on 16 vCPUs (AMD EPYC)."]}}